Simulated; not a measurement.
{"material": "amorphous SiO₂/largely crystalline HfO₂ with an oxide layer of 75% Th and 25% Ba", "family": "dipole layers between amorphous silica and largely crystalline hafnia", "design": {"dopant": "Th", "codopant": "Ba", "share": 25}, "added_cations_1e14_per_cm2": {"Ba": 1.81, "Th": 5.44}, "method": "Learned potentials made this structure. NEP89 quenched the two films, and PET-MAD relaxed them, and then, with every mass set to 25 u, melted the middle of the stack at 5000 K, held it at 3200 K for 4.5 ps, cooled it to 1400 K in 9 ps and then to 100 K, and relaxed it. r²SCAN at 500 eV (PAW, Γ point, dipole correction) then relaxed it for up to 12 steps, towards 0.12 eV/Å. Atoms tagged 0 stayed where the potentials put them, and those tagged 2 moved as one body. The undoped stacks' and crystalline oxides' values were calculated beforehand in the DFT code, with the same PAW files. A threshold shift is the vacuum step of a blank, which is the same stack with a layer of HfO₂, less this stack's.", "check_against_measurements": "This method missed its check: for six elements, differences between mean shifts were 0.32 V off, where 0.25 was allowed and predicting no change gives 0.44. That supports a large change's direction, and not its size. The other quantities are unchecked. No measured shift was compared for Ba. No measured shift was compared for Th.", "limits": "There is no silicon channel, gate metal or fixed charge, and the layer was put at the interface by hand. The potentials have no explicit long-range electrostatics. PET-MAD's energies favour large dipoles more than r²SCAN's do, so it probably exaggerates differences between layers. The slab's free faces can set its gap. The melt's height is fixed by an assumed volume for each oxide, which the added thickness mostly repeats.", "note": "This is one small glass. Its step scatters from glass to glass by 0.6 to 1.2 V, depending on the layer, so only the mean of many is a prediction. A state's shares are as the DFT code divides it among the atoms, and another division would give other shares.", "zero_of_the_shifts": "The blank only adds HfO₂ to HfO₂, which should shift nothing, yet its vacuum step lies 0.26 ± 0.05 V from that of the stack with no layer, for an unknown cause. So the zero of these shifts is unsure by about that much, and those from the blank were mostly more negative than the measured ones.", "threshold_shift_of_all_cells_V": {"mean": -0.793, "standard_error": 0.072, "cells": 128, "mean_from_the_stack_with_no_layer": -0.529}, "r2SCAN": {"vacuum_step_hafnia_less_silica_eV": -1.186, "slab_gap_eV": 3.566, "highest_filled_state_shares": {"O": 0.94, "Si": 0.04, "Hf": 0.0, "Th": 0.02, "Ba": 0.01}, "lowest_empty_state_shares": {"O": 0.4, "Si": 0.0, "Hf": 0.6, "Th": 0.0, "Ba": 0.0}, "threshold_shift_V": 0.015, "largest_force_left_eV_per_angstrom": 0.098, "dopants": {"Ba": {"effective_coordination_number": 5.9, "oxygen_bond_angstrom": 2.702, "share_of_its_oxygens_on_Si": 0.58, "share_of_its_oxygens_on_Hf": 0.33}, "Th": {"effective_coordination_number": 6.09, "oxygen_bond_angstrom": 2.356, "share_of_its_oxygens_on_Si": 0.46, "share_of_its_oxygens_on_Hf": 0.61}}, "Si_O_Si_bridges": 40, "oxygens_on_one_Si": 16, "O_O_bonds": 0}, "structure_from_the_learned_potentials": {"cell_angstrom": [10.5, 10.5, 29.0], "elements": "O O O O O Si Si O O O O O O O Si O O Si O O O Si Si Si Si O O Si O O O Si O Si O O O O O O O Si O O O Si O Si O O Si Si O O Si O Si O O Si Si O O O Si O Si O O Si O Si Hf Hf Hf Hf Hf O O O O Hf O O Hf O Hf Hf Hf O O O O Hf O Hf O O O O O O O O O O O O O O O Hf Hf O Hf O Hf O O O Hf O Hf O O O O Hf O Hf O Hf Hf Hf O O O O O O O O O Hf O Th O O Th O Th Ba Th O O Th O O O O O Th O O O Ba", "tags": "1110111100111110000111101000101100000110110110000100000100101100011000012121212121222121221112221112222122112112122122121111221111112122122122111111111111111111111111", "positions_angstrom": [[7.485, 6.66, 16.309], [10.241, 10.357, 10.229], [2.0, 4.453, 9.918], [6.349, 4.383, 5.608], [6.737, 9.067, 9.036], [2.568, 3.409, 13.903], [3.117, 7.735, 11.965], [5.185, 0.141, 10.475], [3.03, 7.819, 5.96], [0.044, 4.913, 8.339], [9.342, 8.312, 9.599], [4.276, 6.863, 15.945], [7.528, 1.07, 9.925], [6.255, 6.091, 8.727], [8.372, 6.577, 14.933], [4.617, 9.996, 6.129], [5.6, 1.878, 5.614], [1.66, 4.864, 8.395], [2.139, 3.711, 7.363], [9.424, 7.882, 14.998], [8.1, 9.654, 11.864], [7.785, 2.555, 13.564], [2.48, 9.023, 9.262], [7.954, 4.515, 5.872], [5.635, 4.528, 8.934], [3.749, 8.804, 8.309], [10.024, 2.492, 7.294], [2.183, 3.877, 5.742], [4.498, 4.72, 10.131], [4.959, 3.397, 7.688], [0.56, 9.731, 14.464], [7.809, 2.621, 10.362], [3.728, 3.622, 5.312], [8.817, 10.15, 6.008], [9.662, 0.844, 5.277], [1.021, 2.878, 5.146], [1.15, 9.013, 8.307], [3.035, 3.679, 12.297], [6.675, 3.571, 9.727], [2.187, 6.271, 7.8], [7.921, 2.832, 11.951], [3.666, 0.789, 10.787], [5.723, 0.973, 8.087], [10.214, 8.257, 12.189], [2.513, 7.955, 10.461], [6.803, 7.678, 8.159], [1.872, 5.429, 5.333], [10.202, 9.527, 8.791], [5.679, 7.827, 6.99], [2.591, 10.492, 9.917], [5.149, 3.364, 6.06], [10.038, 2.383, 5.666], [9.385, 9.998, 7.51], [8.171, 4.303, 7.488], [5.798, 0.552, 6.505], [3.603, 2.291, 10.246], [9.48, 3.697, 8.236], [8.848, 3.365, 5.126], [3.861, 3.73, 14.782], [4.233, 8.568, 6.795], [6.35, 0.142, 9.325], [9.195, 3.098, 9.692], [7.244, 10.468, 6.125], [8.555, 5.945, 5.356], [9.135, 7.288, 6.075], [3.642, 0.515, 12.368], [3.258, 3.806, 10.704], [8.223, 7.359, 7.434], [0.26, 7.228, 6.253], [1.817, 6.752, 6.288], [8.934, 8.699, 5.274], [9.416, 9.094, 11.059], [1.11, 1.498, 23.438], [8.128, 6.535, 18.273], [3.705, 3.248, 22.353], [2.586, 10.32, 18.376], [8.953, 6.748, 22.329], [1.348, 3.402, 19.912], [2.588, 4.997, 22.057], [9.282, 10.264, 16.463], [7.833, 4.999, 22.045], [2.504, 10.408, 14.288], [5.076, 3.252, 23.826], [7.518, 10.242, 23.863], [6.37, 1.497, 23.449], [9.134, 10.474, 19.959], [3.706, 6.75, 22.35], [5.153, 5.018, 19.755], [8.951, 10.248, 22.329], [2.262, 3.246, 23.874], [1.358, 7.203, 15.76], [9.17, 6.7, 20.175], [1.474, 1.561, 18.138], [6.37, 4.998, 23.446], [10.32, 3.248, 23.805], [1.114, 4.996, 23.44], [4.466, 9.991, 14.72], [4.17, 3.208, 20.196], [2.146, 10.125, 16.329], [5.115, 1.504, 21.867], [5.115, 8.498, 21.866], [7.519, 6.748, 23.86], [2.26, 6.748, 23.866], [4.053, 4.715, 18.108], [7.834, 8.498, 22.042], [10.362, 1.502, 21.848], [2.596, 6.294, 12.473], [9.305, 3.237, 20.294], [10.363, 8.502, 21.85], [6.971, 1.11, 13.663], [1.605, 4.29, 17.22], [6.372, 8.496, 23.444], [10.432, 4.888, 19.751], [7.518, 3.249, 23.862], [1.114, 8.499, 23.437], [1.508, 8.529, 18.085], [3.703, 10.251, 22.349], [5.074, 10.251, 23.821], [9.414, 1.93, 17.969], [2.259, 10.249, 23.87], [5.3, 1.387, 19.746], [9.538, 8.121, 18.022], [0.012, 1.571, 19.671], [2.409, 8.69, 13.084], [10.321, 6.749, 23.804], [5.074, 6.75, 23.826], [1.222, 6.507, 19.573], [5.234, 8.643, 19.741], [6.975, 8.974, 14.417], [0.317, 8.914, 16.417], [6.922, 5.179, 19.118], [2.703, 3.144, 18.494], [8.951, 3.249, 22.33], [7.992, 0.489, 18.237], [2.587, 1.5, 22.055], [10.362, 4.996, 21.852], [6.477, 10.242, 19.724], [2.589, 8.502, 22.056], [5.113, 5.003, 21.867], [1.16, 10.2, 19.848], [10.318, 10.254, 23.803], [7.834, 1.498, 22.051], [2.075, 1.869, 14.203], [0.191, 8.289, 19.682], [9.207, 2.168, 14.319], [5.736, 8.527, 16.279], [1.266, 4.355, 14.261], [3.987, 1.488, 18.17], [8.9, 10.163, 14.194], [4.087, 8.783, 18.062], [5.747, 9.784, 12.776], [5.536, 2.225, 16.0], [0.734, 6.787, 13.645], [6.726, 2.066, 18.614], [6.986, 3.645, 14.378], [2.769, 6.581, 17.456], [9.531, 5.022, 17.915], [4.725, 7.897, 12.043], [9.518, 5.383, 15.045], [7.595, 6.467, 13.578], [6.564, 7.838, 18.507], [10.279, 3.593, 16.061], [4.247, 6.777, 20.113], [6.617, 10.446, 16.884], [3.901, 10.262, 20.186], [5.323, 5.436, 13.4]]}, "structure_after_r2SCAN": {"cell_angstrom": [10.5, 10.5, 29.0], "elements": "O O O O O Si Si O O O O O O O Si O O Si O O O Si Si Si Si O O Si O O O Si O Si O O O O O O O Si O O O Si O Si O O Si Si O O Si O Si O O Si Si O O O Si O Si O O Si O Si Hf Hf Hf Hf Hf O O O O Hf O O Hf O Hf Hf Hf O O O O Hf O Hf O O O O O O O O O O O O O O O Hf Hf O Hf O Hf O O O Hf O Hf O O O O Hf O Hf O Hf Hf Hf O O O O O O O O O Hf O Th O O Th O Th Ba Th O O Th O O O O O Th O O O Ba", "tags": "1110111100111110000111101000101100000110110110000100000100101100011000012121212121222121221112221112222122112112122122121111221111112122122122111111111111111111111111", "positions_angstrom": [[7.643, 6.65, 16.181], [10.266, 10.373, 10.207], [2.009, 4.445, 9.91], [6.349, 4.383, 5.608], [6.751, 9.072, 9.031], [2.691, 3.45, 13.858], [3.223, 7.735, 11.906], [5.162, 0.129, 10.416], [3.03, 7.819, 5.96], [0.044, 4.913, 8.339], [9.356, 8.313, 9.59], [4.505, 6.908, 15.743], [7.514, 1.076, 9.948], [6.272, 6.096, 8.716], [8.523, 6.569, 14.805], [4.617, 9.996, 6.129], [5.6, 1.878, 5.614], [1.66, 4.864, 8.395], [2.139, 3.711, 7.363], [9.563, 7.892, 14.903], [8.191, 9.681, 11.841], [7.853, 2.594, 13.526], [2.48, 9.049, 9.252], [7.954, 4.515, 5.872], [5.648, 4.536, 8.918], [3.749, 8.804, 8.309], [10.024, 2.492, 7.294], [2.183, 3.877, 5.742], [4.507, 4.76, 10.086], [4.959, 3.397, 7.688], [0.671, 9.814, 14.359], [7.818, 2.635, 10.347], [3.728, 3.622, 5.312], [8.817, 10.15, 6.008], [9.662, 0.844, 5.277], [1.021, 2.878, 5.146], [1.15, 9.013, 8.307], [3.122, 3.65, 12.253], [6.682, 3.578, 9.714], [2.187, 6.271, 7.8], [7.973, 2.892, 11.92], [3.67, 0.825, 10.726], [5.723, 0.973, 8.087], [10.327, 8.247, 12.109], [2.54, 7.983, 10.442], [6.803, 7.678, 8.159], [1.872, 5.429, 5.333], [10.202, 9.527, 8.791], [5.679, 7.827, 6.99], [2.581, 10.535, 9.868], [5.149, 3.364, 6.06], [10.038, 2.383, 5.666], [9.385, 9.998, 7.51], [8.171, 4.303, 7.488], [5.798, 0.552, 6.505], [3.654, 2.321, 10.171], [9.48, 3.697, 8.236], [8.848, 3.365, 5.126], [3.967, 3.863, 14.717], [4.233, 8.568, 6.795], [6.358, 0.145, 9.312], [9.212, 3.084, 9.681], [7.244, 10.468, 6.125], [8.555, 5.945, 5.356], [9.135, 7.288, 6.075], [3.657, 0.573, 12.307], [3.298, 3.822, 10.668], [8.223, 7.359, 7.434], [0.26, 7.228, 6.253], [1.817, 6.752, 6.288], [8.934, 8.699, 5.274], [9.483, 9.096, 11.046], [1.422, 1.512, 23.263], [8.367, 6.548, 18.117], [4.017, 3.262, 22.178], [2.814, 10.313, 18.214], [9.265, 6.762, 22.155], [1.626, 3.396, 19.807], [2.9, 5.011, 21.882], [9.532, 10.271, 16.43], [8.145, 5.013, 21.87], [2.623, 10.432, 14.175], [5.387, 3.266, 23.651], [7.83, 10.256, 23.688], [6.682, 1.51, 23.274], [9.368, 10.547, 19.768], [4.018, 6.764, 22.175], [5.41, 5.037, 19.585], [9.263, 10.262, 22.154], [2.574, 3.26, 23.699], [1.532, 7.191, 15.589], [9.461, 6.69, 20.011], [1.717, 1.582, 17.996], [6.682, 5.012, 23.271], [10.632, 3.262, 23.63], [1.426, 5.009, 23.265], [4.603, 10.027, 14.614], [4.434, 3.221, 20.031], [2.326, 10.131, 16.201], [5.427, 1.518, 21.693], [5.427, 8.512, 21.691], [7.831, 6.762, 23.686], [2.572, 6.762, 23.692], [4.3, 4.724, 17.946], [8.146, 8.511, 21.867], [10.674, 1.515, 21.673], [2.738, 6.271, 12.378], [9.576, 3.25, 20.118], [10.675, 8.516, 21.675], [7.022, 1.158, 13.584], [1.799, 4.328, 17.173], [6.683, 8.509, 23.27], [10.714, 4.887, 19.569], [7.83, 3.263, 23.688], [1.426, 8.513, 23.262], [1.772, 8.491, 17.917], [4.015, 10.265, 22.174], [5.386, 10.265, 23.646], [9.66, 2.015, 17.776], [2.571, 10.262, 23.695], [5.549, 1.408, 19.562], [9.801, 8.086, 17.875], [0.257, 1.582, 19.5], [2.532, 8.668, 13.044], [10.633, 6.763, 23.629], [5.386, 6.764, 23.651], [1.518, 6.479, 19.398], [5.483, 8.658, 19.573], [7.089, 8.956, 14.255], [0.528, 8.902, 16.277], [7.182, 5.208, 18.993], [2.948, 3.152, 18.372], [9.263, 3.263, 22.155], [8.219, 0.56, 18.039], [2.899, 1.514, 21.88], [10.674, 5.01, 21.677], [6.723, 10.271, 19.473], [2.901, 8.516, 21.882], [5.425, 5.017, 21.692], [1.397, 10.181, 19.67], [10.63, 10.268, 23.628], [8.146, 1.511, 21.876], [2.23, 1.923, 14.238], [0.481, 8.247, 19.506], [9.274, 2.184, 14.26], [5.929, 8.569, 16.148], [1.373, 4.373, 14.177], [4.215, 1.476, 18.017], [8.98, 10.212, 14.205], [4.34, 8.806, 17.901], [5.843, 9.829, 12.673], [5.593, 2.218, 15.839], [0.828, 6.73, 13.519], [6.938, 2.13, 18.412], [7.071, 3.688, 14.345], [2.967, 6.519, 17.217], [9.746, 5.032, 17.763], [4.826, 7.93, 11.931], [9.652, 5.373, 14.931], [7.774, 6.464, 13.436], [6.829, 7.879, 18.353], [10.44, 3.578, 15.995], [4.527, 6.792, 19.958], [6.917, 10.523, 16.603], [4.166, 10.275, 20.031], [5.458, 5.5, 13.314]]}, "run_times": ["melt and quench of 2 cells with the learned potential PET-MAD, 64 runs (166 atoms): 2,287 to 4,981 s each on 4 vCPUs (AMD EPYC, Intel Xeon).", "r²SCAN relaxation, 128 runs (166 atoms): 161 to 1,592 s each on 16 vCPUs (AMD EPYC, Intel Xeon).", "HSE06 single point, 4 runs (166 atoms): 442 to 631 s each on 16 vCPUs (AMD EPYC)."]}